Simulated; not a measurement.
{"formula": "Y8NTe4Se3", "space_group": "R-3m", "property": "electric field gradients and quadrupole couplings", "method": {"name": "r²SCAN+rVV10", "program": "dft", "known_error": "In our tests on 74 crystals, 83 quadrupole couplings of various elements lay typically 10% from the measured ones, and within 25% four times in five, though small ones can be far off."}, "notes": ["The gradients are for atoms at rest. Vzz is the tensor's principal value of largest size. A coupling is the size of eQVzz/h, for the isotope's tabulated quadrupole moment Q (Stone, IAEA, INDC(NDS)-0833, 2021). A site's number counts its element's sites in the structure's order.", "Spin–orbit coupling is left out, which can move the gradients at and beside Te. In our tests it moved some heavy elements' by next to nothing, and Bi's in Bi₂Se₃ by over half."], "caution": "Some of these results are doubtful; see the notes after them.", "structure": {"cell": {"a": 8.184, "c": 20.764}, "sites": [["Y", "6c", 0, 0, 0.2607], ["Y", "18h", 0.148, 0.852, 0.0663], ["N", "3a", 0, 0, 0], ["Te", "3b", 0, 0, 0.5], ["Te", "9d", 0.5, 0, 0.5], ["Se", "9e", 0.5, 0, 0]], "relaxed_in": "r²SCAN+rVV10", "starting_structure": "a calculated one from the Alexandria database"}, "values": {"sites": {"Y1": {"Vzz_1e21_V_per_m2": 0.89, "asymmetry": 0.0}, "Y2": {"Vzz_1e21_V_per_m2": -1.22, "asymmetry": 0.74}, "N": {"Vzz_1e21_V_per_m2": 0.13, "asymmetry": 0.0, "Vzz_axis": "along c", "isotope": "14N", "quadrupole_coupling_size_MHz": 0.062, "highest_NQR_line_MHz": 0.047}, "Te1": {"Vzz_1e21_V_per_m2": 6.1, "asymmetry": 0.0}, "Te2": {"Vzz_1e21_V_per_m2": 8.7, "asymmetry": 0.79}, "Se": {"Vzz_1e21_V_per_m2": 3.77, "asymmetry": 0.56}}}, "ground_state": {"method": "r²SCAN+rVV10", "program": "dft", "energy_above_hull_meV_per_atom": 85, "magnetic_order": "none"}, "notes_on_the_results": {"notes": ["At N, a coarser mesh of k-points changes the gradient by 10%.", "By Löwdin's projections, N's p orbital along the axis of Vzz holds 1.40 electrons, and the two across it 1.40 each on average. These counts move charge from anions to cations, so they compare only between sites with like neighbours, and to about 0.03 electron. In our tests an imbalance of under 0.2 electron followed the gradient poorly.", "At Y1, Y2, Te1, Te2 and Se, a coarser mesh of k-points may change the gradient by up to a quarter, or by 0.04 × 10²¹ V/m² where it is small."]}, "run_times": {"this_property": ["r²SCAN+rVV10 single point with electric field gradients, 2 runs (16 atoms): 13 s (8×8×8 k-mesh) and 27 s (6×6×6 k-mesh) on 16 vCPUs.", "r²SCAN+rVV10 single point (16 atoms, 8×8×8 k-mesh): 35 s on 16 vCPUs (Intel Xeon).", "Together these used 20 vCPU-minutes."]}}